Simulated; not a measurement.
{"formula": "Cu2AuGeS4", "space_group": "I-42m", "property": "plasma frequency and Fermi velocity", "method": {"name": "r²SCAN", "program": "The DFT code and BoltzTraP2 26.3.1", "known_error": "In our tests on 28 metals, its plasma frequencies missed the measured ones by 13% in the median and were mostly too high, most of all in the magnets Fe and FeSn, at 1.7 and 2.6 times the measured."}, "notes": ["BoltzTraP2 interpolated the bands from 153 irreducible k-points. The sums over the Fermi surface are at 300 K, without spin–orbit coupling. The plasma frequency is Drude's, unscreened. All electrons are taken to have one mean free path λ, which isn't calculated. Correlations that make electrons heavier are left out."], "values": {"plasma_frequency_eV": 2.53, "rms_fermi_velocity_1e5_m_per_s": 2.53, "resistivity_times_mean_free_path_1e-16_ohm_m2": 21.7, "lowest_plasma_frequency_eV": 2.33, "highest_plasma_frequency_eV": 2.63, "resistivity_times_mean_free_path_along_best_axis_1e-16_ohm_m2": 19.7, "resistivity_times_mean_free_path_along_worst_axis_1e-16_ohm_m2": 27.5}, "structure": {"cell": {"a": 5.439, "c": 10.354}, "sites": [["Cu", "4d", 0, 0.5, 0.25], ["Au", "2a", 0, 0, 0], ["Ge", "2b", 0, 0, 0.5], ["S", "8i", 0.2328, 0.2328, 0.3683]], "relaxed_in": "r²SCAN", "starting_structure": "a calculated one from the Alexandria database"}, "ground_state": {"method": "r²SCAN", "program": "dft", "energy_above_hull_meV_per_atom": 66, "magnetic_order": "none"}, "notes_on_the_results": {"notes": ["The plasma frequency is 2.63 eV in the ab plane and 2.33 along c, with a root mean square of 2.53. On their own k-mesh, these sums have 0.73 states per eV and atom at the Fermi level.", "The resistivity times λ is 19.7 × 10⁻¹⁶ Ω m² in the ab plane and 27.5 along c, with a harmonic mean of 21.7."]}, "run_times": {"this_property": ["r²SCAN single point with band energies, 2 runs (8 atoms, 288 k-points): 15 s (bands at 50 k-points) and 22 s (bands at 153 k-points) on 4 vCPUs (AMD EPYC).", "r²SCAN single point with band energies (8 atoms, 288 k-points, bands at 320 k-points): 18 s on 16 vCPUs (AMD EPYC).", "BoltzTraP2, band interpolation and Boltzmann transport, 2 runs (8 atoms, 3 bands): 2 s (50 irreducible k-points) and 3 s (153 irreducible k-points) on 4 vCPUs (AMD EPYC).", "Together these used 7.6 vCPU-minutes."]}}